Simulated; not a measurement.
{"formula": "Sm2ZrS5", "space_group": "Pnma", "property": "electric field gradients and quadrupole couplings", "method": {"name": "r²SCAN", "program": "our DFT code", "known_error": "In our tests on 74 crystals, 83 quadrupole couplings of various elements lay typically 10% from the measured ones, and within 25% four times in five, though small ones can be far off."}, "notes": ["The gradients are for atoms at rest. Vzz is the tensor's principal value of largest size. A coupling is the size of eQVzz/h, for the isotope's tabulated quadrupole moment Q (Stone, IAEA, INDC(NDS)-0833, 2021). A site's number counts its element's sites in the structure's order.", "Any hyperfine field from the 4f moments of Sm is left out.", "The remaining notes are on the crystal's structure and ground state.", "Sm is calculated as trivalent, with its 4f electrons held in the core, so their moment and levels are left out. Its PAW file is pslibrary's, regenerated with an added f projector that was set by agreement with VASP.", "Sm's empty 4f level may really lie below the conduction band, and narrow the gap.", "The gap in r²SCAN is typically 20 to 30% too narrow, by our tests."], "caution": "Some of these results are doubtful; see the notes after them.", "values": {"sites": {"Sm": {"Vzz_1e21_V_per_m2": null}, "Zr": {"Vzz_1e21_V_per_m2": -4.87, "asymmetry": 0.84, "isotope": "91Zr", "quadrupole_coupling_size_MHz": 20.7, "highest_NQR_line_MHz": 5.62}, "S1": {"Vzz_1e21_V_per_m2": 1.98, "asymmetry": 0.7, "Vzz_axis": "along b", "isotope": "33S", "quadrupole_coupling_size_MHz": 3.33, "highest_NQR_line_MHz": 1.79}, "S2": {"Vzz_1e21_V_per_m2": -1.16, "asymmetry": 0.94, "Vzz_axis": "along a", "isotope": "33S", "quadrupole_coupling_size_MHz": 1.94, "highest_NQR_line_MHz": 1.1}, "S3": {"Vzz_1e21_V_per_m2": 0.71, "asymmetry": 0.07, "Vzz_axis": "at 51° to its shortest bond (to Zr)", "isotope": "33S", "quadrupole_coupling_size_MHz": 1.2, "highest_NQR_line_MHz": 0.598}, "S4": {"Vzz_1e21_V_per_m2": 2.43, "asymmetry": 0.51, "Vzz_axis": "at 86° to its shortest bond (to Zr)", "isotope": "33S", "quadrupole_coupling_size_MHz": 4.07, "highest_NQR_line_MHz": 2.12}}}, "structure": {"cell": {"a": 11.648, "b": 7.893, "c": 7.342}, "sites": [["Sm", "8d", 0.1775, 0.0017, 0.0277], ["Zr", "4c", 0.4929, 0.25, 0.0761], ["S", "4c", 0.207, 0.25, 0.315], ["S", "4c", 0.3171, 0.25, 0.8368], ["S", "4c", 0.4962, 0.25, 0.4462], ["S", "8d", 0.09, 0.036, 0.6622]], "relaxed_in": "r²SCAN", "starting_structure": "a calculated one from the Materials Project"}, "ground_state": {"method": "r²SCAN", "program": "our DFT code", "energy_above_hull_meV_per_atom": 0, "magnetic_order_without_4f_moments": "none"}, "notes_on_the_results": {"notes": ["In 10²¹ V/m², Vzz comes out as +7.2 (asymmetry 0.43) at Sm. That isn't given as a value, since the 4f electrons are frozen as a round shell, which leaves out their own gradient.", "By Löwdin's projections, S1's p orbital along the axis of Vzz holds 1.57 electrons, and the two across it 1.59 each on average; S2's p orbital along the axis of Vzz holds 1.60 electrons, and the two across it 1.59 each on average; S4's p orbital along the axis of Vzz holds 1.55 electrons, and the two across it 1.58 each on average. These counts move charge from anions to cations, so they compare only between sites with like neighbours, and to about 0.03 electron. In our tests an imbalance of under 0.2 electron followed the gradient poorly.", "Where the asymmetry is near 1, Vzz's sign and axis say little."]}, "run_times": {"this_property": ["Our DFT code, r²SCAN single point with electric field gradients (32 atoms, 72 k-points): 22 s on 16 vCPUs (AMD EPYC).", "Our DFT code, r²SCAN single point (32 atoms, 72 k-points): 28 s on 16 vCPUs (AMD EPYC).", "Together these used 13 vCPU-minutes."]}}